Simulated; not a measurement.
{"formula": "CaCuO2", "space_group": "Cmmm", "property": "barrier to an atom's migration", "of": {"atom": "O", "mechanism": "interstitial", "path": "the easiest"}, "method": {"name": "a search for hops in the learned potential PET-OMat, which gave no path to be calculated in r²SCAN", "program": "UPET 0.3.1 and ASE 3.30", "known_error": "For self-interstitials in our tests, plain r²SCAN was within 0.06 eV of the measured barrier in four pure metals, and 0.8 eV above it in platinum."}, "notes": ["Within one search, any second potential only recalculates the energies, with no atom moved, and its figures aren't given here.", "The remaining notes are on the crystal's structure and ground state.", "Without a U, r²SCAN can turn an insulating oxide or halide with moments into a metal.", "r²SCAN can give a metal moments that are too large, or that the real one lacks, and can choose the wrong order."], "caution": "The crystal's structure or ground state is in some doubt; see the notes after the results.", "structure": {"cell": {"a": 6.677, "b": 9.257, "c": 3.106}, "sites": [["Ca", "4e", 0.25, 0.25, 0], ["Cu", "2c", 0.5, 0, 0.5], ["Cu", "2d", 0, 0, 0.5], ["O", "4g", 0.1856, 0, 0], ["O", "4j", 0, 0.2992, 0.5]], "relaxed_in": "r²SCAN", "starting_structure": "a calculated one from the Materials Project"}, "values": {"barrier_eV": null}, "ground_state": {"method": "r²SCAN", "program": "dft", "energy_above_hull_meV_per_atom": 102, "magnetic_order": "antiferromagnetic"}, "notes_on_the_results": {"notes": ["No barrier is given, since in the learned potential PET-OMat the atoms round the interstitial rearrange too far for it to be followed from site to site, which can be a sign that the crystal itself is unstable. That rests on structures that the potential relaxed and DFT didn't.", "The remaining notes are on the crystal's structure and ground state.", "Another structure of this formula, one from the Materials Project in space group P4/mmm, lies 94 meV per atom below the crystal."]}, "run_times": {"this_property": ["The learned potential PET-OMat, relaxations and nudged elastic bands for an interstitial's hops, unfinished (65 atoms): 2.3 h on 16 vCPUs (AMD EPYC)."]}}